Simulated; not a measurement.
{"series": "H on the dangling bonds in a stack of SiO₂ on 4H-SiC(11-20)", "what_changes": "the site", "about": "These values are gathered from the members' own records, and the series may have further members that aren't given here. A pair of members is compared in the methods that have both. The methods disagree on it if two put it in opposite orders, each by more than any stated margin, and it's otherwise too close to tell if one is within that margin. Signs are counted likewise. A percentage is null where the mean size is within the margin. Agreement between methods doesn't show that they're right.", "quantities": [{"quantity": "the binding energy against the free atoms or radicals, in eV, with the Fermi level at mid-gap in 4H-SiC", "methods_and_checks": ["Plane-wave PAW DFT, with waves that fade out about a cutoff of 510 eV and end at 561, the one k-point (¼, ¼, ¼) and 0.01 eV of Gaussian smearing. The meta-GGA r²SCAN and the screened hybrid HSE06 each relaxed all the atoms, at a fixed lattice. The learned potential PET-MAD proposed the forms. Each defect is in its lowest held charge, and a group such as OH is whole unless a note says otherwise. A layer's band edges are calculated apart, in the same functional on a k-mesh, and lined up by the potential at its inner atoms. They are the bulk material's, and lack a thin layer's confinement, though a monolayer's are those of the lone sheet. A crystal's have r²SCAN's shift from spin–orbit coupling, which nothing else has, and a glass's lie in the tails of its bands. Against 10 measured activation energies of H₂'s reaction with dangling bonds and of the H's loss, with zero-point terms, HSE06 was 0.35 eV off on average (16% of their size). That missed our marks, but beat predicting no change between like cases. The others' mean misses were: HISS 0.36 eV (17%), r²SCAN 0.39 eV (18%). At the Si and Ge of a channel, its barriers counted from H₂ in the gas were on average 0.33 eV too low (21%), and its energies to free an H atom 0.48 eV too high (18%). Some of the measured barriers count from H₂ dissolved in the oxide, which could move that first error by 0.1 eV (6%) either way. Those are all in Si, SiGe, SiC or SiO₂, and no other material's, passivant's or step's energy was checked. r²SCAN's anharmonic X–H stretches were on average 2.6% from 12 measured ones, some of them on free surfaces. That failed our check, as it did no better between like cases than predicting no change. Against 10 measured levels of dangling bonds at Si and SiC under SiO₂, HSE06 was 0.58 eV off on average (28% of the gap). That failed our check, as it did no better between like cases than predicting no change. On Si its +1/0 levels were on average 0.31 eV too low (28%), and its 0/−1 levels 0.13 eV too high (12%). On SiC those of a C adatom over a second-layer C, which may not be the measured centre, were 2.01 eV too high (62%). On the hollow site, which was tried afterwards, its +1/0 level was 0.43 eV too low (13%), and its 0/−1 level 0.92 eV too high (28%). Against 46 measured levels of main-group defects in bulk crystals, placed in the middle of such stacks' channels, HSE06 gave a value for 43, and was 0.13 eV off on average (7% of the gap). That missed our marks, but beat predicting no change between like cases. Against 24 measured levels of transition metals placed likewise, HSE06 was 0.18 eV off on average (13% of the gap). That passed our check. Against 9 measured levels in insulators, which are less surely assigned, HSE06 gave a value for 7, and was 0.54 eV off on average (8% of the insulator's calculated gap), mostly too low. That missed our marks, but beat predicting no change between like cases. Against 36 measured valence offsets at insulators, HSE06 was 0.73 eV off on average (36% of their size), mostly too low. That missed our marks, but beat predicting no change between like cases. HSE06's isotropic hyperfine couplings were a median of 22% from 9 measured ones. That missed our marks, but beat predicting no change between like cases."], "members": [{"member": "a dangling bond on C, backed by three Si, at H161, 0.9 Å into the 4H-SiC from interface 1, 4H-SiC(11-20) under SiO₂", "HSE06": 4.47, "HISS": 4.49, "r²SCAN": 4.41}, {"member": "a dangling bond on C, backed by three Si, at H163, 0.9 Å into the 4H-SiC from interface 2, 4H-SiC(11-20) under SiO₂", "note": "Bare: In r²SCAN the search found a lower electronic state for charge +1, whose energy is given without a relaxation of its own.", "HSE06": 4.32, "HISS": 4.33, "r²SCAN": 4.26}, {"member": "a dangling bond on Si, backed by three C, at H162, 0.8 Å into the 4H-SiC from interface 1, 4H-SiC(11-20) under SiO₂", "note": "At mid-gap HSE06 has the charge +1 when bare, and 0 with the passivant. Bare: In charge +1 the atoms ended in different forms in HSE06 and r²SCAN, so part of their difference is one of structure.", "HSE06": 3.86, "HISS": 3.94, "r²SCAN": 3.9}, {"member": "a dangling bond on Si, backed by three C, at H164, 0.8 Å into the 4H-SiC from interface 2, 4H-SiC(11-20) under SiO₂", "note": "At mid-gap HSE06 has the charge +1 when bare, and 0 with the passivant.", "HSE06": 3.53, "HISS": 3.61, "r²SCAN": 3.69}], "agreement": {"margin": 0.05, "all methods": {"on_each_member's_sign": {"agree": 4, "disagree": 0}, "on_each_pair's_order": {"agree": 6, "disagree": 0}}, "HISS against HSE06": {"on_each_member's_sign": {"agree": 4, "disagree": 0}, "on_each_pair's_order": {"agree": 6, "disagree": 0}, "mean_difference": 0.0475, "mean_absolute_difference_as_percent_of_the_mean_size": 1.2, "mean_absolute_difference_in_changes_between_members_as_percent_of_their_mean_size": 8.2}, "r²SCAN against HSE06": {"on_each_member's_sign": {"agree": 4, "disagree": 0}, "on_each_pair's_order": {"agree": 6, "disagree": 0}, "mean_difference": 0.02, "mean_absolute_difference_as_percent_of_the_mean_size": 2.0, "mean_absolute_difference_in_changes_between_members_as_percent_of_their_mean_size": 23.2}}}, {"quantity": "the energy that passivation takes up, in eV, with atoms exchanged with their elements and the Fermi level at mid-gap in 4H-SiC", "methods_and_checks": ["Plane-wave PAW DFT, with waves that fade out about a cutoff of 510 eV and end at 561, the one k-point (¼, ¼, ¼) and 0.01 eV of Gaussian smearing. The meta-GGA r²SCAN and the screened hybrid HSE06 each relaxed all the atoms, at a fixed lattice. The learned potential PET-MAD proposed the forms. Each defect is in its lowest held charge, and a group such as OH is whole unless a note says otherwise. A layer's band edges are calculated apart, in the same functional on a k-mesh, and lined up by the potential at its inner atoms. They are the bulk material's, and lack a thin layer's confinement, though a monolayer's are those of the lone sheet. A crystal's have r²SCAN's shift from spin–orbit coupling, which nothing else has, and a glass's lie in the tails of its bands. Against 10 measured activation energies of H₂'s reaction with dangling bonds and of the H's loss, with zero-point terms, HSE06 was 0.35 eV off on average (16% of their size). That missed our marks, but beat predicting no change between like cases. The others' mean misses were: HISS 0.36 eV (17%), r²SCAN 0.39 eV (18%). At the Si and Ge of a channel, its barriers counted from H₂ in the gas were on average 0.33 eV too low (21%), and its energies to free an H atom 0.48 eV too high (18%). Some of the measured barriers count from H₂ dissolved in the oxide, which could move that first error by 0.1 eV (6%) either way. Those are all in Si, SiGe, SiC or SiO₂, and no other material's, passivant's or step's energy was checked. r²SCAN's anharmonic X–H stretches were on average 2.6% from 12 measured ones, some of them on free surfaces. That failed our check, as it did no better between like cases than predicting no change. Against 10 measured levels of dangling bonds at Si and SiC under SiO₂, HSE06 was 0.58 eV off on average (28% of the gap). That failed our check, as it did no better between like cases than predicting no change. On Si its +1/0 levels were on average 0.31 eV too low (28%), and its 0/−1 levels 0.13 eV too high (12%). On SiC those of a C adatom over a second-layer C, which may not be the measured centre, were 2.01 eV too high (62%). On the hollow site, which was tried afterwards, its +1/0 level was 0.43 eV too low (13%), and its 0/−1 level 0.92 eV too high (28%). Against 46 measured levels of main-group defects in bulk crystals, placed in the middle of such stacks' channels, HSE06 gave a value for 43, and was 0.13 eV off on average (7% of the gap). That missed our marks, but beat predicting no change between like cases. Against 24 measured levels of transition metals placed likewise, HSE06 was 0.18 eV off on average (13% of the gap). That passed our check. Against 9 measured levels in insulators, which are less surely assigned, HSE06 gave a value for 7, and was 0.54 eV off on average (8% of the insulator's calculated gap), mostly too low. That missed our marks, but beat predicting no change between like cases. Against 36 measured valence offsets at insulators, HSE06 was 0.73 eV off on average (36% of their size), mostly too low. That missed our marks, but beat predicting no change between like cases. HSE06's isotropic hyperfine couplings were a median of 22% from 9 measured ones. That missed our marks, but beat predicting no change between like cases."], "members": [{"member": "a dangling bond on C, backed by three Si, at H161, 0.9 Å into the 4H-SiC from interface 1, 4H-SiC(11-20) under SiO₂", "HSE06": -2.2, "HISS": -2.23, "r²SCAN": -2.08}, {"member": "a dangling bond on C, backed by three Si, at H163, 0.9 Å into the 4H-SiC from interface 2, 4H-SiC(11-20) under SiO₂", "note": "Bare: In r²SCAN the search found a lower electronic state for charge +1, whose energy is given without a relaxation of its own.", "HSE06": -2.05, "HISS": -2.07, "r²SCAN": -1.92}, {"member": "a dangling bond on Si, backed by three C, at H162, 0.8 Å into the 4H-SiC from interface 1, 4H-SiC(11-20) under SiO₂", "note": "At mid-gap HSE06 has the charge +1 when bare, and 0 with the passivant. Bare: In charge +1 the atoms ended in different forms in HSE06 and r²SCAN, so part of their difference is one of structure.", "HSE06": -1.6, "HISS": -1.68, "r²SCAN": -1.57}, {"member": "a dangling bond on Si, backed by three C, at H164, 0.8 Å into the 4H-SiC from interface 2, 4H-SiC(11-20) under SiO₂", "note": "At mid-gap HSE06 has the charge +1 when bare, and 0 with the passivant.", "HSE06": -1.27, "HISS": -1.35, "r²SCAN": -1.36}], "agreement": {"margin": 0.05, "all methods": {"on_each_member's_sign": {"agree": 4, "disagree": 0}, "on_each_pair's_order": {"agree": 6, "disagree": 0}}, "HISS against HSE06": {"on_each_member's_sign": {"agree": 4, "disagree": 0}, "on_each_pair's_order": {"agree": 6, "disagree": 0}, "mean_difference": -0.0525, "mean_absolute_difference_as_percent_of_the_mean_size": 2.9, "mean_absolute_difference_in_changes_between_members_as_percent_of_their_mean_size": 7.1}, "r²SCAN against HSE06": {"on_each_member's_sign": {"agree": 4, "disagree": 0}, "on_each_pair's_order": {"agree": 6, "disagree": 0}, "mean_difference": 0.0475, "mean_absolute_difference_as_percent_of_the_mean_size": 5.2, "mean_absolute_difference_in_changes_between_members_as_percent_of_their_mean_size": 23.1}}}]}